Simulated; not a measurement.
{"formula": "YNi7O12", "space_group": "Im-3", "property": "optical response and colour of a metal", "method": {"name": "r²SCAN+U (U = 2.4 eV on Ni)", "program": "dft", "known_error": "In our tests on 21 metals, its reflectance near 633 nm missed the measured one by 4 percentage points in the median, but by 19 to 28 in copper, TiN and AuAl₂, and in an earlier test by 38 in VN."}, "notes": ["The spectrum is that of independent particles, without local fields or spin–orbit coupling. The free electrons' damping isn't calculated, but taken as 0.1 eV. The transitions between bands are smeared by 0.1 eV, and their lifetimes, which would smooth peaks and dips, are left out.", "A reflectance is a flat surface's at normal incidence, and the colour is that of its mirror reflection in daylight. They and ε are means over polarisations. The film is free-standing and has that mean ε, and the sunlight is AM1.5G. The sphere is far smaller than the wavelength, and a value for a range is a mean over photon energy. The dip is the lowest clear local minimum from 390 to 750 nm, and its place is only rough.", "These are the figures of the magnetic order that is given, and can change much with that order. The plasma energy and colour can be far off if the moments are false.", "The lowest plasmon is taken as the first energy at which ε₁ rises through zero with an ε₂ under 2, or under 5 if that zero is sharp.", "The remaining notes are on the crystal's structure and ground state.", "r²SCAN+U can choose the wrong magnetic order, or give one to a crystal that really has none."], "caution": "The crystal's structure or ground state is in some doubt; see the notes after the results.", "values": {"unscreened_plasma_energy_of_free_electrons_eV": 2.63, "lowest_plasmon_eV": null, "interband_onset_eV": null, "reflectance_percent": {"450 nm": 30, "550 nm": 25, "633 nm": 30, "650 nm": 32}, "permittivity_at_633_nm": {"ε1": 1.2, "ε2": 6.1}, "dip_in_reflectance": {"wavelength_nm": 560, "reflectance_percent": 24}, "interband_ε2": {"0.5 eV": 23, "0.75 eV": 15, "1 eV": 8.7, "1.25 eV": 11, "1.5 eV": 8.4, "2 eV": 5.7, "3 eV": 5.4, "5 eV": 5.7}, "colour_CIELAB": {"L*": 57, "a*": 6, "b*": -4, "C*": 7}, "sunlight_absorbed_by_an_opaque_piece_percent": 63, "daylight_through_a_10_nm_film_percent": 59, "absorption_of_a_small_sphere_in_water_um2_per_um3": {"400 to 700 nm": 21, "700 to 1350 nm": 13}, "mean_interband_ε2_from_800_to_2500_nm": 12}, "structure": {"cell": {"a": 7.189}, "sites": [["Y", "2a", 0, 0, 0], ["Ni", "6b", 0, 0.5, 0.5], ["Ni", "8c", 0.25, 0.25, 0.25], ["O", "24g", 0, 0.1744, 0.3071]], "relaxed_in": "r²SCAN+U (U = 2.4 eV on Ni)", "starting_structure": "a calculated one from the Open Quantum Materials Database"}, "ground_state": {"method": "r²SCAN+U", "program": "dft", "energy_above_hull_meV_per_atom": 72, "magnetic_order": "ferromagnetic"}, "notes_on_the_results": {"notes": ["The mean ε₁ first rises through zero at 1.04 eV, but with an ε₂ of 9.5 that is too damped to count as a plasmon. The mean ε has no plasmon up to 24 eV.", "Up to 8 eV, the mean ε₂ of the transitions between bands has local peaks of 6.9 at 2.8 eV and 5.8 at 5.0 eV. It is already over 1 at 0.3 eV, the lowest energy that is looked at, so no onset is given.", "Between 0.5 and 5 eV, a small sphere of it in water absorbs with its most prominent peak at 3.43 eV, where its cross-section for each volume is 34 μm² per μm³ and ε is 1.8 + 4.8i. By 5 eV that cross-section has risen further, to 55. The sphere's plasmon needs ε₁ near −3.5 and a small ε₂.", "The remaining notes are on the crystal's structure and ground state.", "The Ni ions lie on a symmetry axis and, by a rough count from the net moment, may have their d level partly filled, and no run started from a Jahn–Teller distortion that alternates from ion to ion. So r²SCAN+U could have missed a gap that needs such a distortion, or an order of the orbitals or charges.", "The crystal comes out as a metal with its U, which suits insulators: a U favours moments, and an order of charges or orbitals that would open a gap can be missed."]}, "run_times": {"this_property": ["r²SCAN+U single point with independent-particle optics (20 atoms, 8×8×8 k-mesh, 214 bands, k·p interpolation between the k-points, spin-polarised): 95 s on 16 vCPUs (Intel Xeon)."]}}